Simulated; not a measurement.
{"formula": "PbSe", "space_group": "Fm-3m", "property": "the elastic constants, and the bulk, shear and Young's moduli", "method": {"name": "small strains, starting from the crystal as relaxed in revPBE", "program": "our DFT code", "run_in": "revPBE", "as_run": ["Our DFT code strained the relaxed crystal, in revPBE."], "in_general": "The cell is strained slightly along each independent direction, its atoms are relaxed, and the elastic constants are read from the stresses, in the ground state's own method and magnetic order. The moduli are Hill's means for a dense polycrystal at 0 K. They say how a perfect crystal gives at first, and nothing of when it yields or breaks. Our DFT code, VASP or ABINIT gives the forces and stresses, and our own scripts fit the constants to them. Outside our DFT code they also relax the atoms, and they correct VASP's stress for its cutoff."}, "notes": ["Our DFT code strained the relaxed crystal, in revPBE."], "structure": {"cell": {"a": 6.274}, "sites": [["Pb", "4a", 0, 0, 0], ["Se", "4b", 0.5, 0.5, 0.5]], "relaxed_in": "revPBE", "starting_structure": "a measured one from the Crystallography Open Database"}, "values": {"bulk_modulus_in_GPa": 43, "shear_modulus_in_GPa": 26, "Young's_modulus_in_GPa": 64}, "notes_on_the_results": {"notes": ["Elastic constants in GPa (atoms relaxed under strains of about 1%): C₁₁ = 104, C₁₂ = 12.3, C₄₄ = 17.2.", "A polycrystal, by Hill's mean: bulk modulus 43.0 GPa, shear modulus 25.8 GPa, Young's modulus 64.5 GPa, Poisson's ratio 0.25."]}, "run_times": {"this_calculation": ["Our DFT code, revPBE relaxation in a fixed cell for the elastic constants, 2 runs (2 atoms, 1,024 k-points, 1 step): 3 to 5 s each on 4 vCPUs (Intel Xeon)."]}}